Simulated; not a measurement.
{"series": "Ions by the loss of OiPr from MMe2(OiPr), in the gas", "what_changes": "the central atom, M", "about": "These values are gathered from the members' own records, and the series may have further members that aren't given here. A pair of members is compared in the methods that have both. The methods disagree on it if two put it in opposite orders, each by more than any stated margin, and it's otherwise too close to tell if one is within that margin. Signs are counted likewise. A percentage is null where the mean size is within the margin. Agreement between methods doesn't show that they're right.", "quantities": [{"quantity": "the threshold at 0 K of dissociative attachment, with the electron on what is lost, in eV", "methods_and_checks": ["A threshold is the least energy that an electron has to bring for the parts at rest, with no barrier or resonance calculated, and a negative one means that the step gives out energy. Single points in PySCF, in a triple-zeta basis with diffuse functions (quadruple zeta for CCSD(T)), on ωB97X-D3(BJ) structures, with a shared spin–orbit shift and, unless the value is vertical, zero-point energy. A member may never have been made. Each ion has the lowest form that any start reached. Other isomers weren't searched for, and may lie lower. Thresholds of attachment aren't checked against measurements."], "members": [{"member": "e⁻ + BMe2(OiPr) → BMe2 + OiPr⁻", "ωB97M-V": 4.21, "PBE0-D3(BJ)": 4.03, "r²SCAN-D4": 3.87, "B2GP-PLYP-D3(BJ)": 4.11, "CCSD(T)": 4.15}, {"member": "e⁻ + AlMe2(OiPr) → AlMe2 + OiPr⁻", "ωB97M-V": 3.41, "PBE0-D3(BJ)": 3.17, "r²SCAN-D4": 3.13, "B2GP-PLYP-D3(BJ)": 3.33, "CCSD(T)": 3.36}, {"member": "e⁻ + GaMe2(OiPr) → GaMe2 + OiPr⁻", "ωB97M-V": 2.39, "PBE0-D3(BJ)": 2.32, "r²SCAN-D4": 2.27, "B2GP-PLYP-D3(BJ)": 2.45, "CCSD(T)": 2.49}, {"member": "e⁻ + InMe2(OiPr) → InMe2 + OiPr⁻", "ωB97M-V": 1.73, "PBE0-D3(BJ)": 1.64, "r²SCAN-D4": 1.58, "B2GP-PLYP-D3(BJ)": 1.74, "CCSD(T)": 1.78}, {"member": "e⁻ + SiMe2(OiPr) → SiMe2 + OiPr⁻", "ωB97M-V": 1.95, "PBE0-D3(BJ)": 2.2, "r²SCAN-D4": 2.26, "B2GP-PLYP-D3(BJ)": 2.14, "CCSD(T)": 2.04}, {"member": "e⁻ + PMe2(OiPr) → PMe2 + OiPr⁻", "ωB97M-V": 1.98, "PBE0-D3(BJ)": 1.83, "r²SCAN-D4": 1.7, "B2GP-PLYP-D3(BJ)": 1.88, "CCSD(T)": 1.92}, {"member": "e⁻ + AsMe2(OiPr) → AsMe2 + OiPr⁻", "ωB97M-V": 1.38, "PBE0-D3(BJ)": 1.34, "r²SCAN-D4": 1.25, "B2GP-PLYP-D3(BJ)": 1.39, "CCSD(T)": 1.41}, {"member": "e⁻ + SbMe2(OiPr) → SbMe2 + OiPr⁻", "ωB97M-V": 1.28, "PBE0-D3(BJ)": 1.25, "r²SCAN-D4": 1.18, "B2GP-PLYP-D3(BJ)": 1.31, "CCSD(T)": 1.32}], "agreement": {"margin": 0.05, "all methods": {"on_each_member's_sign": {"agree": 8, "disagree": 0}, "on_each_pair's_order": {"agree": 26, "disagree": 0, "too_close_to_tell": 2}}, "PBE0-D3(BJ) against ωB97M-V": {"on_each_member's_sign": {"agree": 8, "disagree": 0}, "on_each_pair's_order": {"agree": 27, "disagree": 0, "too_close_to_tell": 1}, "mean_difference": -0.0687, "mean_absolute_difference_as_percent_of_the_mean_size": 5.7, "mean_absolute_difference_in_changes_between_members_as_percent_of_their_mean_size": 13.9}, "r²SCAN-D4 against ωB97M-V": {"on_each_member's_sign": {"agree": 8, "disagree": 0}, "on_each_pair's_order": {"agree": 26, "disagree": 0, "too_close_to_tell": 2}, "mean_difference": -0.136, "mean_absolute_difference_as_percent_of_the_mean_size": 9.3, "mean_absolute_difference_in_changes_between_members_as_percent_of_their_mean_size": 18.2}, "B2GP-PLYP-D3(BJ) against ωB97M-V": {"on_each_member's_sign": {"agree": 8, "disagree": 0}, "on_each_pair's_order": {"agree": 27, "disagree": 0, "too_close_to_tell": 1}, "mean_difference": 0.0025, "mean_absolute_difference_as_percent_of_the_mean_size": 3.2, "mean_absolute_difference_in_changes_between_members_as_percent_of_their_mean_size": 9.7}, "CCSD(T) against ωB97M-V": {"on_each_member's_sign": {"agree": 8, "disagree": 0}, "on_each_pair's_order": {"agree": 27, "disagree": 0, "too_close_to_tell": 1}, "mean_difference": 0.0175, "mean_absolute_difference_as_percent_of_the_mean_size": 2.6, "mean_absolute_difference_in_changes_between_members_as_percent_of_their_mean_size": 6.7}}}, {"quantity": "the threshold at 0 K of dissociative ionisation, in eV", "methods_and_checks": ["A threshold is the least energy that an electron has to bring for the parts at rest, with no barrier or resonance calculated, and a negative one means that the step gives out energy. Single points in PySCF, in a triple-zeta basis with diffuse functions (quadruple zeta for CCSD(T)), on ωB97X-D3(BJ) structures, with a shared spin–orbit shift and, unless the value is vertical, zero-point energy. A member may never have been made. Each ion has the lowest form that any start reached. Other isomers weren't searched for, and may lie lower. The check that follows covers only the members that are marked as within it. On 16 measured thresholds of dissociative ionisation (of halomethanes, three hydrides and three carbonyls), ωB97M-V is off by a mean of 0.25 eV (2.1%), which passes the limit of 3% that was set beforehand, as do its trends."], "members": [{"member": "e⁻ + BMe2(OiPr) → BMe2⁺ + OiPr + 2 e⁻", "ωB97M-V": 11.8, "PBE0-D3(BJ)": 11.74, "r²SCAN-D4": 11.65, "B2GP-PLYP-D3(BJ)": 11.88, "CCSD(T)": 12.05}, {"member": "e⁻ + AlMe2(OiPr) → AlMe2⁺ + OiPr + 2 e⁻", "ωB97M-V": 11.13, "PBE0-D3(BJ)": 11.0, "r²SCAN-D4": 11.06, "B2GP-PLYP-D3(BJ)": 11.21, "CCSD(T)": 11.35}, {"member": "e⁻ + GaMe2(OiPr) → GaMe2⁺ + OiPr + 2 e⁻", "ωB97M-V": 10.0, "PBE0-D3(BJ)": 9.85, "r²SCAN-D4": 9.94, "B2GP-PLYP-D3(BJ)": 10.1, "CCSD(T)": 10.27}, {"member": "e⁻ + InMe2(OiPr) → InMe2⁺ + OiPr + 2 e⁻", "ωB97M-V": 9.27, "PBE0-D3(BJ)": 9.07, "r²SCAN-D4": 9.14, "B2GP-PLYP-D3(BJ)": 9.3, "CCSD(T)": 9.45}, {"member": "e⁻ + SiMe2(OiPr) → SiMe2⁺ + OiPr + 2 e⁻", "ωB97M-V": 11.42, "PBE0-D3(BJ)": 11.4, "r²SCAN-D4": 11.41, "B2GP-PLYP-D3(BJ)": 11.56, "CCSD(T)": 11.71}, {"member": "e⁻ + PMe2(OiPr) → PMe2⁺ + OiPr + 2 e⁻", "ωB97M-V": 11.47, "PBE0-D3(BJ)": 11.44, "r²SCAN-D4": 11.42, "B2GP-PLYP-D3(BJ)": 11.58, "CCSD(T)": 11.69}, {"member": "e⁻ + AsMe2(OiPr) → AsMe2⁺ + OiPr + 2 e⁻", "ωB97M-V": 10.87, "PBE0-D3(BJ)": 10.83, "r²SCAN-D4": 10.87, "B2GP-PLYP-D3(BJ)": 11.0, "CCSD(T)": 11.1}, {"member": "e⁻ + SbMe2(OiPr) → SbMe2⁺ + OiPr + 2 e⁻", "ωB97M-V": 10.48, "PBE0-D3(BJ)": 10.39, "r²SCAN-D4": 10.46, "B2GP-PLYP-D3(BJ)": 10.56, "CCSD(T)": 10.64}], "agreement": {"margin": 0.05, "all methods": {"on_each_member's_sign": {"agree": 8, "disagree": 0}, "on_each_pair's_order": {"agree": 27, "disagree": 0, "too_close_to_tell": 1}}, "PBE0-D3(BJ) against ωB97M-V": {"on_each_member's_sign": {"agree": 8, "disagree": 0}, "on_each_pair's_order": {"agree": 27, "disagree": 0, "too_close_to_tell": 1}, "mean_difference": -0.09, "mean_absolute_difference_as_percent_of_the_mean_size": 0.8, "mean_absolute_difference_in_changes_between_members_as_percent_of_their_mean_size": 7.7}, "r²SCAN-D4 against ωB97M-V": {"on_each_member's_sign": {"agree": 8, "disagree": 0}, "on_each_pair's_order": {"agree": 27, "disagree": 0, "too_close_to_tell": 1}, "mean_difference": -0.0613, "mean_absolute_difference_as_percent_of_the_mean_size": 0.6, "mean_absolute_difference_in_changes_between_members_as_percent_of_their_mean_size": 6.4}, "B2GP-PLYP-D3(BJ) against ωB97M-V": {"on_each_member's_sign": {"agree": 8, "disagree": 0}, "on_each_pair's_order": {"agree": 27, "disagree": 0, "too_close_to_tell": 1}, "mean_difference": 0.0938, "mean_absolute_difference_as_percent_of_the_mean_size": 0.9, "mean_absolute_difference_in_changes_between_members_as_percent_of_their_mean_size": 4.0}, "CCSD(T) against ωB97M-V": {"on_each_member's_sign": {"agree": 8, "disagree": 0}, "on_each_pair's_order": {"agree": 27, "disagree": 0, "too_close_to_tell": 1}, "mean_difference": 0.227, "mean_absolute_difference_as_percent_of_the_mean_size": 2.1, "mean_absolute_difference_in_changes_between_members_as_percent_of_their_mean_size": 5.2}}}, {"quantity": "the threshold at 0 K of dissociative attachment, with the electron on what remains, in eV", "methods_and_checks": ["A threshold is the least energy that an electron has to bring for the parts at rest, with no barrier or resonance calculated, and a negative one means that the step gives out energy. Single points in PySCF, in a triple-zeta basis with diffuse functions (quadruple zeta for CCSD(T)), on ωB97X-D3(BJ) structures, with a shared spin–orbit shift and, unless the value is vertical, zero-point energy. A member may never have been made. Each ion has the lowest form that any start reached. Other isomers weren't searched for, and may lie lower. Thresholds of attachment aren't checked against measurements."], "members": [{"member": "e⁻ + BMe2(OiPr) → BMe2⁻ + OiPr", "ωB97M-V": 5.88, "PBE0-D3(BJ)": 5.77, "r²SCAN-D4": 5.69, "B2GP-PLYP-D3(BJ)": 5.93, "CCSD(T)": 5.82}, {"member": "e⁻ + AlMe2(OiPr) → AlMe2⁻ + OiPr", "ωB97M-V": 4.21, "PBE0-D3(BJ)": 4.02, "r²SCAN-D4": 4.08, "B2GP-PLYP-D3(BJ)": 4.31, "CCSD(T)": 4.2}, {"member": "e⁻ + GaMe2(OiPr) → GaMe2⁻ + OiPr", "ωB97M-V": 3.13, "PBE0-D3(BJ)": 3.06, "r²SCAN-D4": 3.05, "B2GP-PLYP-D3(BJ)": 3.3, "CCSD(T)": 3.27}, {"member": "e⁻ + InMe2(OiPr) → InMe2⁻ + OiPr", "ωB97M-V": 2.22, "PBE0-D3(BJ)": 2.11, "r²SCAN-D4": 2.08, "B2GP-PLYP-D3(BJ)": 2.28, "CCSD(T)": 2.28}, {"member": "e⁻ + SiMe2(OiPr) → SiMe2⁻ + OiPr", "ωB97M-V": 3.35, "PBE0-D3(BJ)": 3.28, "r²SCAN-D4": 3.27, "B2GP-PLYP-D3(BJ)": 3.51, "CCSD(T)": 3.42}, {"member": "e⁻ + PMe2(OiPr) → PMe2⁻ + OiPr", "ωB97M-V": 3.1, "PBE0-D3(BJ)": 2.99, "r²SCAN-D4": 2.92, "B2GP-PLYP-D3(BJ)": 3.15, "CCSD(T)": 3.12}, {"member": "e⁻ + AsMe2(OiPr) → AsMe2⁻ + OiPr", "ωB97M-V": 2.47, "PBE0-D3(BJ)": 2.4, "r²SCAN-D4": 2.35, "B2GP-PLYP-D3(BJ)": 2.57, "CCSD(T)": 2.54}, {"member": "e⁻ + SbMe2(OiPr) → SbMe2⁻ + OiPr", "ωB97M-V": 2.17, "PBE0-D3(BJ)": 2.09, "r²SCAN-D4": 2.09, "B2GP-PLYP-D3(BJ)": 2.28, "CCSD(T)": 2.25}], "agreement": {"margin": 0.05, "all methods": {"on_each_member's_sign": {"agree": 8, "disagree": 0}, "on_each_pair's_order": {"agree": 26, "disagree": 0, "too_close_to_tell": 2}}, "PBE0-D3(BJ) against ωB97M-V": {"on_each_member's_sign": {"agree": 8, "disagree": 0}, "on_each_pair's_order": {"agree": 26, "disagree": 0, "too_close_to_tell": 2}, "mean_difference": -0.101, "mean_absolute_difference_as_percent_of_the_mean_size": 3.1, "mean_absolute_difference_in_changes_between_members_as_percent_of_their_mean_size": 3.1}, "r²SCAN-D4 against ωB97M-V": {"on_each_member's_sign": {"agree": 8, "disagree": 0}, "on_each_pair's_order": {"agree": 26, "disagree": 0, "too_close_to_tell": 2}, "mean_difference": -0.125, "mean_absolute_difference_as_percent_of_the_mean_size": 3.8, "mean_absolute_difference_in_changes_between_members_as_percent_of_their_mean_size": 3.8}, "B2GP-PLYP-D3(BJ) against ωB97M-V": {"on_each_member's_sign": {"agree": 8, "disagree": 0}, "on_each_pair's_order": {"agree": 26, "disagree": 0, "too_close_to_tell": 2}, "mean_difference": 0.1, "mean_absolute_difference_as_percent_of_the_mean_size": 3.0, "mean_absolute_difference_in_changes_between_members_as_percent_of_their_mean_size": 4.0}, "CCSD(T) against ωB97M-V": {"on_each_member's_sign": {"agree": 8, "disagree": 0}, "on_each_pair's_order": {"agree": 26, "disagree": 0, "too_close_to_tell": 2}, "mean_difference": 0.0463, "mean_absolute_difference_as_percent_of_the_mean_size": 1.9, "mean_absolute_difference_in_changes_between_members_as_percent_of_their_mean_size": 5.2}}}]}